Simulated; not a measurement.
{"formula": "Zn2SnGeN4", "space_group": "I-4", "property": "surface energy and band edges", "of": {"face": "(1 0 1)", "terminations": ["half a plane of Zn, with N at 0.61 Å and Sn at 1.04 Å beneath it as cut", "half a plane of Zn, with N at 0.63 Å and Zn at 1.04 Å beneath it as cut"]}, "method": {"name": "r²SCAN on a slab, with HSE06 for the band edges that are marked so", "program": "dft", "known_error": "In our tests on ten faces, ionisation energies were on average 0.4 eV off in HSE06 and 0.8 in r²SCAN, and up to 1.1 and 1.7 too low (MgO), and seven faces' affinities 0.3 and 0.4 eV off on average, and up to 0.9 and 1.2; the surface energy is untested."}, "notes": ["The band edges given are the crystal's own.", "The surface stress is rough: in our test on one face of a metal, it went from 0.8 to 1.9 N/m with the mesh and the thickness.", "The cut leaves half of one plane on each side, and a face that ends in a whole plane can have very different values.", "The cut breaks 12.6 Zn–N (2.03 to 2.06 Å) and 4.2 Sn–N (2.06 Å) bonds per nm², for the two new faces together.", "The slab's two sides differ, so its energy and stress are their means, and any pair of numbers is in the order of the terminations.", "The slab is bare and stoichiometric. A learned potential (PET-OMat) chose its cut and starting positions, from which r²SCAN relaxed it, with its middle held. A reconstruction may have been missed.", "The values leave out spin–orbit coupling.", "The remaining notes are on the crystal's structure and ground state.", "The gap in r²SCAN is typically 20 to 30% too narrow, by our tests."], "caution": "Some of these results are doubtful; see the notes after them.", "values": {"mean_surface_energy_J_per_m2": 2.25, "ionisation_energy_eV": [5.58, 6.09], "electron_affinity_eV": [4.41, 4.93], "ionisation_energy_hse06_eV": [5.91, 6.46], "electron_affinity_hse06_eV": [3.88, 4.43], "work_function_eV": [4.99, 5.5], "mean_tensile_surface_stress_averaged_over_directions_N_per_m": 0.0, "outer_atoms_move_out_from_slab_middle_A": [{"Zn": -0.49}, {"Zn": -0.46}]}, "structure": {"cell": {"a": 4.647, "c": 9.166}, "sites": [["Zn", "2a", 0, 0, 0], ["Zn", "2c", 0, 0.5, 0.25], ["Sn", "2b", 0, 0, 0.5], ["Ge", "2d", 0, 0.5, 0.75], ["N", "8g", 0.2306, 0.2647, 0.8673]], "relaxed_in": "r²SCAN", "starting_structure": "a calculated one from the Open Quantum Materials Database", "slab": {"atoms": 80, "thickness_A": 20.7, "surface_cell": {"a": 4.65, "b": 10.28, "gamma": 90.0}}}, "ground_state": {"method": "r²SCAN", "program": "dft", "energy_above_hull_meV_per_atom": 15, "magnetic_order": "none"}, "notes_on_the_results": {"notes": ["The slab has no gap, because its faces have states of their own or charge passes between them. Moments or a larger reconstruction could open a gap and lower the energy.", "HSE06 was run on a mesh that is coarse for a slab with no gap, so its band edges are less sure.", "Another cut of this face, which the learned potential puts about as low or lower, wasn't calculated to the end or failed a check."]}, "run_times": {"this_property": ["The learned potential PET-OMat, first guess at the structure, which DFT may not use (8 atoms): 10 s on 4 vCPUs (AMD EPYC).", "The learned potential PET-OMat, screening and relaxations of candidate slabs, 4 runs (at most 128 atoms): from 44 s (1 face) to 6.1 min (14 faces) on 16 vCPUs, summing to 10 min.", "r²SCAN single point, 23 runs: from 16 s (48 atoms, 25 k-points, cell with vacuum) to 6.3 min (96 atoms, 49 k-points, cell with vacuum) on 16 vCPUs, summing to 41 min.", "r²SCAN single point, 9 runs: from 9 s (8 atoms, 128 k-points) to 40 s (24 atoms, 25 k-points, cell with vacuum) on 4 vCPUs (Intel Xeon), summing to 3.4 min.", "r²SCAN relaxation in a fixed cell, 8 runs (cell with vacuum): from 8 s (24 atoms, 16 k-points, 5 steps) to 2.4 min (48 atoms, 32 k-points, 5 steps) on 16 vCPUs, summing to 7.5 min.", "r²SCAN single point with band energies (48 atoms, 25 k-points, bands at 38 k-points, cell with vacuum): 94 s on 16 vCPUs (Intel Xeon).", "r²SCAN single point with band energies, 2 runs (8 atoms, bands at 1 k-point): 3 s (75 k-points) and 12 s (128 k-points) on 4 vCPUs (Intel Xeon).", "HSE06 single point (8 atoms, 128 k-points): 9 s on 16 vCPUs (AMD EPYC).", "HSE06 single point, 3 runs (cell with vacuum): from 75 s (32 atoms, 9 k-points) to 86 s (48 atoms, 10 k-points) on 16 vCPUs, summing to 4.0 min.", "Together these used 18 vCPU-hours.", "These runs were for 6 cuts of its faces together."]}}